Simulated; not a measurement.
{"formula": "NbMnP", "space_group": "P-62m", "property": "Bader charges", "method": {"name": "r²SCAN, with Bader's analysis of the density", "program": "our DFT code", "known_error": "In our tests on over 100 crystals, our DFT code's and VASP's mean charges of an element differed by 0.01 e in the median, and by about 0.3 e at most, in perchlorates, where our DFT code's match a calculation with all the electrons."}, "notes": ["Sites are numbered by element in the order of the structure's list, and are given only where an element's atoms differ by 0.05 e or more.", "A Bader charge is not an oxidation state: in a salt it's usually smaller, and in an alloy it also counts how the atoms share the space.", "Our own script averages the atoms' charges, and gives any maximum of the density on a bond between two like atoms of a non-metal or metalloid to those atoms.", "Electrons between the atoms, as in an electride, count as an atom's unless the density has a maximum there.", "The remaining notes are on the crystal's structure and ground state.", "r²SCAN can give a metal moments that are too large, or that the real one lacks, and can choose the wrong order."], "caution": "The crystal's structure or ground state is in some doubt; see the notes after the results.", "values": {"mean_charges_e": {"Nb": 1.12, "Mn": 0.39, "P": -1.51}, "charges_of_unlike_sites_e": {"P1": -1.41, "P2": -1.55}, "mean_basin_volumes_Å3": {"Nb": 13.5, "Mn": 10.8, "P": 16.5}}, "structure": {"cell": {"a": 6.362, "c": 3.493}, "sites": [["Nb", "3f", 0.409, 0, 0], ["Mn", "3g", 0.75, 0, 0.5], ["P", "1a", 0, 0, 0], ["P", "2d", "1/3", "2/3", 0.5]], "relaxed_in": "r²SCAN", "starting_structure": "a calculated one from the Open Quantum Materials Database"}, "ground_state": {"method": "r²SCAN", "program": "our DFT code", "energy_above_hull_meV_per_atom": 24, "magnetic_order": "ferrimagnetic"}, "notes_on_the_results": {"notes": ["The remaining notes are on the crystal's structure and ground state.", "The crystal lies 24 meV per atom above another structure of this formula, one from the Materials Project in space group Pnma.", "A non-collinear magnetic order, of which none was calculated, is likely to be lower.", "In its magnetic order, a distortion strains the crystal by up to 0.2% and shifts atoms by up to 0.03 Å, which is averaged out in the structure that is given."]}, "run_times": {"this_property": ["Our DFT code, r²SCAN single point with Bader charges (9 atoms, 896 k-points, spin-polarised): 1.7 min on 16 vCPUs (Intel Xeon)."]}}